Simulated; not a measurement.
{"defect": "a vacancy of O", "passivant": "F", "place": "1.1 Å into the β-Ga₂O₃ from interface 1, β-Ga₂O₃(-201) under amorphous Al₂O₃", "stack": "amorphous Al₂O₃ on β-Ga₂O₃(-201)", "series": ["the passivants of one O vacancy (at O145, a vacancy of O) in a stack of amorphous Al₂O₃ on β-Ga₂O₃(-201), by the passivant", "F at the O vacancy of β-Ga₂O₃ in a stack of amorphous Al₂O₃ on β-Ga₂O₃(-201), by its depth at interface 1, β-Ga₂O₃(-201) under amorphous Al₂O₃"], "model": "The clean cell has 270 atoms and is 10.6 × 10.6 Å in the plane. It repeats 14 Å of β-Ga₂O₃ and 11 Å of amorphous Al₂O₃, with no vacuum. The periodic stack has 14 Å of β-Ga₂O₃(-201), at its own lattice, and 11 Å of amorphous Al₂O₃, with two abrupt interfaces and no hydrogen. The glass was melted and quenched between the crystal's faces, with springs to keep the crystal whole, on the learned potential NEP89, and then annealed on the learned potential PET-MAD, while a restraint kept the layers from polarising along the normal. This one was chosen from 8 that r²SCAN relaxed, by their energies, gaps, built-in fields and odd coordinations. r²SCAN aged it by keeping whichever of 350 local disturbances lowered it, and relaxed its atoms and its period. It keeps a mean in-plane tension of 4 GPa, the interfaces' own included. It is one model of many possible local structures. The Al₂O₃ has partly ordered, following the crystal, with its O in five planes, so it is no true glass, though its band edges are taken as the glass's.", "method": "Plane-wave PAW DFT in our DFT code, with waves that fade out about a cutoff of 510 eV and end at 561, the one k-point (¼, ¼, ¼) and 0.01 eV of Gaussian smearing. The meta-GGA r²SCAN and the screened hybrid HSE06 each relaxed all the atoms, at a fixed lattice. The learned potential PET-MAD, which knows no charge, relaxed 52 starts of the bare defect and 50 with the passivant, and proposed their forms. Rough neutral single points, and then the relaxed states' orbitals, suggested which charges could be stable with the Fermi level between about 0.0 and 5.8 eV on HSE06's scale below. No charge past ±4 was tried, nor past ±2 in a cell that differs from the clean one only by an O atom or an added H. r²SCAN relaxed the likeliest forms, and any that were built by rule, with the charge +2, +1, 0 or −1 when bare and +1 or 0 with the passivant. In each charge that the bare defect or the passivated one held, it also relaxed any new form among the lowest two that another learned potential found from those forms and 32 or more distortions. For the bare and the passivated defect that search had two rounds, whose starts and forms are counted together, repeats included. The second had more and other distortions, and handed up to twice as many forms to r²SCAN. HSE06 relaxed the lowest of them, and further starts. Each charge's lowest state was then solved again with a free spin and a search for lower electronic states. A charge counts only if it stays at the defect, and its periodic images are removed by this study's own solution of Komsa and Pasquarello's model for layered dielectrics. The single points are only of the charges that HSE06 holds. So small a cell can't show a shallow level. A layer's band edges are calculated apart, in the same functional on a k-mesh, and lined up by the potential at its inner atoms. They are the bulk material's, and lack a thin layer's confinement, though a monolayer's are those of the lone sheet. A crystal's have r²SCAN's shift from spin–orbit coupling, which nothing else has, and a glass's lie in the tails of its bands. No energy has vibrations or temperature.", "known_errors": "Against 10 measured activation energies of H₂'s reaction with dangling bonds and of the H's loss, with zero-point terms, HSE06 was 0.35 eV off on average (16% of their size). That missed our marks, but beat predicting no change between like cases. The others' mean misses were: HISS 0.36 eV (17%), r²SCAN 0.39 eV (18%). At the Si and Ge of a channel, its barriers counted from H₂ in the gas were on average 0.33 eV too low (21%), and its energies to free an H atom 0.48 eV too high (18%). Some of the measured barriers count from H₂ dissolved in the oxide, which could move that first error by 0.1 eV (6%) either way. Those are all in Si, SiGe, SiC or SiO₂, and no other material's, passivant's or step's energy was checked. r²SCAN's anharmonic X–H stretches were on average 2.6% from 12 measured ones, some of them on free surfaces. That failed our check, as it did no better between like cases than predicting no change. Against 10 measured levels of dangling bonds at Si and SiC under SiO₂, HSE06 was 0.58 eV off on average (28% of the gap). That failed our check, as it did no better between like cases than predicting no change. On Si its +1/0 levels were on average 0.31 eV too low (28%), and its 0/−1 levels 0.13 eV too high (12%). On SiC those of a C adatom over a second-layer C, which may not be the measured centre, were 2.01 eV too high (62%). Against 46 measured levels of main-group defects in bulk crystals, placed in the middle of such stacks' channels, HSE06 gave a value for 43, and was 0.13 eV off on average (7% of the gap). That missed our marks, but beat predicting no change between like cases. Against 24 measured levels of transition metals placed likewise, HSE06 was 0.18 eV off on average (13% of the gap). That passed our check. Against 9 measured levels in insulators, which are less surely assigned, HSE06 gave a value for 7, and was 0.54 eV off on average (8% of the insulator's calculated gap), mostly too low. That missed our marks, but beat predicting no change between like cases. Against 36 measured valence offsets at insulators, HSE06 was 0.73 eV off on average (36% of their size), mostly too low. That missed our marks, but beat predicting no change between like cases. HSE06's isotropic hyperfine couplings were a median of 22% from 9 measured ones. That missed our marks, but beat predicting no change between like cases. This stack's HSE06 barrier for holes from β-Ga₂O₃ into amorphous Al₂O₃, as a mean over its interfaces, is 0.77 eV (14% of the latter layer's calculated gap) under the median of 3 laboratories' measurements, which span 0.8 eV. A 4×4 k-mesh moved r²SCAN's formation energies of seven defects by up to 0.03 eV (about 1%) in a stack on Si that is 12 Å wide, and a Si vacancy's by 0.18 eV (about 5%) in one of 11 Å. The search for forms had one round unless the method says two, and it can miss a lower one, above all in a glass. After one round, a harder search put some charge over 0.1 eV lower in r²SCAN in 18 of 70 random defects, by 0.55 eV on average (19% of those formation energies) and up to 1.3. After two, a third round did so in 8 of 50 others, by 0.47 eV on average (23% of those formation energies) and up to 1.0. A state with fewer than two unpaired electrons had our DFT code's light search for lower electronic states, and its standard one lowered none of 180 such states. In 139 defects, VASP's r²SCAN levels on the same structures differed by 0.02 eV on average (0.8% of the first layer's HSE06 gap). In 73 cases drawn at random, a wider search from another seed found a passivated form over 0.1 eV lower in r²SCAN for 21, by up to 3.44 eV (74% of its binding energy). In 69 cases, VASP's r²SCAN binding energy on the same structures differed by 0.03 eV on average (0.5%).", "notes": ["The lone interstitial: In HSE06's charge −1 it brings the new bonds Ga37–F271 and Ga38–F271. Charge +1 is lower in part of the gap, with holes in a new bond between two of the stack's anions beside the F.", "In HSE06 the valence band of amorphous Al₂O₃ reaches into the gap of β-Ga₂O₃, to 0.68 eV, so a level or a Fermi level under that lies in that band.", "With the passivant: Other charges were tried only in r²SCAN, which gave none that HSE06 took up. This cell can't show a shallow level."], "conventions": "Edges, levels and orbitals count from each functional's own valence edge of β-Ga₂O₃, where that layer comes nearest to the bare defect, though a lone interstitial inside that layer counts from the edge at its own place. A built-in field makes that edge vary with depth, which moves any energy that changes the charge. A binding energy is what it takes to remove the passivant, and a reaction energy is negative where passivation gives energy off. An energy at an edge or at mid-gap has the Fermi level there in β-Ga₂O₃, and each defect in its lowest held charge. Atoms keep their numbers in the clean stack, added ones follow those, and z runs across the layers. Each near atom is at its periodic image nearest the defect, so a bond may cross the cell's edge. An IAO charge is an atom's charge in our DFT code's intrinsic atomic orbitals.", "band_edges_eV": {"HSE06": {"β-Ga₂O₃": {"valence": 0.0, "conduction": 4.19}, "amorphous Al₂O₃": {"valence": 0.68, "conduction": 6.12}}, "HISS": {"β-Ga₂O₃": {"valence": 0.0, "conduction": 5.35}, "amorphous Al₂O₃": {"valence": 0.75, "conduction": 7.25}}, "TASK": {"β-Ga₂O₃": {"valence": 0.0, "conduction": 4.22}, "amorphous Al₂O₃": {"valence": 0.74, "conduction": 6.85}}, "r²SCAN": {"β-Ga₂O₃": {"valence": 0.0, "conduction": 3.02}, "amorphous Al₂O₃": {"valence": 0.68, "conduction": 5.05}}, "G₀W₀ from HSE06, in the bulk crystal, on HSE06's scale, with no like correction to the defect's levels": {"known_error": "G₀W₀'s edges aren't shown to be better than the hybrids'. It has no vertex terms or vibrations, its gap of Si is 1.41 eV, or 26% over the 1.12 measured at room temperature, and a start from r²SCAN made seven crystals' gaps 6 to 15% narrower.", "β-Ga₂O₃": {"valence": -1.09, "conduction": 4.38}}}, "binding_energy_eV": {"against a free F atom": {"with both in charge +1": {"HSE06": 6.09, "HISS": 6.4, "r²SCAN": 6.33}, "at the valence edge": {"HSE06": 3.32, "HISS": 2.86, "r²SCAN": 4.59}, "at mid-gap": {"HSE06": 5.42, "HISS": 5.54, "r²SCAN": 5.96}, "at the conduction edge": {"HSE06": 3.88, "HISS": 3.75, "r²SCAN": 4.45}}, "against interstitial F, as found at one place 4.5 Å into the β-Ga₂O₃": {"at the valence edge, with that as the fluoride ion": {"HSE06": 4.99, "r²SCAN": 5.05}, "at mid-gap, with that as the fluoride ion": {"HSE06": 4.99, "r²SCAN": 4.9}, "at the conduction edge, with that as the fluoride ion": {"HSE06": 1.36, "r²SCAN": 1.88}, "at the valence edge, with that in its lowest charge, which in HSE06 is +1": {"HSE06": 1.29, "r²SCAN": 3.26}}}, "reaction_energy_at_mid-gap_eV": {"exchanging atoms with F₂ molecules": {"HSE06": -4.64, "HISS": -4.89, "r²SCAN": -5.1}, "from HF, giving off 1/2 H₂": {"HSE06": -1.74, "HISS": -1.85, "r²SCAN": -2.28}}, "effect on the gap of β-Ga₂O₃": {"bare, it has a deep level in the gap; with the passivant, it has the charge +1 across the gap, as a fixed charge or an ionised donor": ["HSE06", "HISS", "r²SCAN"]}, "lowest_held_charges_as_the_Fermi_level_rises_through_that_gap": {"bare": {"HSE06": ["+2", "0"], "HISS": ["+2", "0"], "TASK": ["+2", "0"], "r²SCAN": ["+2", "0"]}, "passivated": {"HSE06": ["+1"], "HISS": ["+1"], "r²SCAN": ["+1"]}}, "charge_transition_levels_eV": {"bare": {"+2/+1, which are never the lowest together in HSE06": {"HSE06": 2.77, "HISS": 3.54, "TASK": 1.89, "r²SCAN": 1.73}, "+2/0": {"HSE06": 2.38, "HISS": 3.12, "TASK": 1.57, "r²SCAN": 1.44}, "+1/0, which are never the lowest together in HSE06": {"HSE06": 1.99, "HISS": 2.71, "TASK": 1.25, "r²SCAN": 1.14}}, "passivated": "No deep level was found."}, "agreement_of_the_functionals": {"spread_of_the_binding_energy_at_mid-gap": "0.54 eV, or 10% of HSE06's binding energy", "all_give_the_reaction_with_the_elements_one_sign": true, "all_give_one_effect_on_the_gap": true}, "bare_at_mid-gap_in_HSE06": [{"charge": "+2", "net_spin_moment_mu_B": 0, "atoms": [{"atom": "Ga56", "bonds_angstrom": {"O137": 1.758, "O233": 1.794, "O144": 1.842, "O251": 2.114}, "bond_angles_degrees": [91.2, 91.7, 104.8, 109.4, 122.6, 136.9], "iao_charge": 1.15, "iao_charge_in_the_clean_stack": 1.14}, {"atom": "Ga57", "bonds_angstrom": {"O136": 1.759, "O266": 1.797, "O150": 1.884, "O221": 2.126}, "bond_angles_degrees": [91.0, 94.3, 101.3, 104.7, 125.1, 143.8], "iao_charge": 1.16, "iao_charge_in_the_clean_stack": 1.15}, {"atom": "Ga47", "bonds_angstrom": {"O103": 1.884, "O112": 1.885, "O105": 1.89, "O129": 2.035, "O121": 2.056}, "iao_charge": 1.16, "iao_charge_in_the_clean_stack": 1.12}, {"atom": "Al179", "bonds_angstrom": {"O269": 1.847, "O264": 1.867, "O233": 1.887, "O210": 1.904, "O261": 1.92}, "iao_charge": 1.28, "iao_charge_in_the_clean_stack": 1.28}, {"atom": "O251", "bonds_angstrom": {"Al180": 1.807, "Al154": 1.851, "Ga56": 2.114}, "bond_angles_degrees": [114.6, 116.0, 122.4], "iao_charge": -0.84, "iao_charge_in_the_clean_stack": -0.9}, {"atom": "Al193", "bonds_angstrom": {"O246": 1.831, "O232": 1.882, "O264": 1.94, "O261": 1.942, "O266": 2.017}, "iao_charge": 1.29, "iao_charge_in_the_clean_stack": 1.28}, {"atom": "O221", "bonds_angstrom": {"Al161": 1.838, "Al165": 1.838, "Ga57": 2.126}, "bond_angles_degrees": [113.1, 113.7, 122.3], "iao_charge": -0.84, "iao_charge_in_the_clean_stack": -0.89}], "distances_across_the_defect_angstrom": {"Ga56–Ga57": 4.12, "Ga56–Ga47": 4.33, "Ga57–Ga47": 4.44}, "new_bonds_angstrom": {"Ga56–O251": 2.11, "Ga57–O221": 2.13}, "broken_bonds_angstrom": {"Al179–O251": 2.36, "Al193–O221": 2.39}, "largest_move_of_a_host_atom_angstrom": {"within 5 Å": 0.97, "beyond": 0.15}, "included_correction_for_periodic_images_eV": 0.25}], "passivated_in_HSE06": [{"charge": "+1", "net_spin_moment_mu_B": 0, "atoms": [{"atom": "F271", "bonds_angstrom": {"Ga56": 1.949, "Ga57": 1.95, "Ga47": 2.19}, "bond_angles_degrees": [115.4, 120.7, 123.6], "iao_charge": -0.42}], "new_bonds_angstrom": {"Ga47–F271": 2.19, "Ga56–F271": 1.95, "Ga57–F271": 1.95}, "largest_move_of_a_host_atom_angstrom": {"within 5 Å": 0.21, "beyond": 0.07}, "included_correction_for_periodic_images_eV": 0.08, "near_atoms_angstrom": {"F271": [0.0, 0.0, 0.0], "Ga56": [1.8, 0.54, 0.52], "Ga57": [-0.55, -1.77, 0.6], "Ga47": [-1.2, 1.25, -1.34], "O233": [1.46, 0.6, 2.29], "O255": [-1.29, 1.37, 2.05], "O103": [0.45, 1.69, -2.19], "O105": [-1.68, -0.38, -2.22], "O266": [-0.66, -1.44, 2.37], "O136": [0.62, -2.78, -0.26], "O137": [2.8, -0.67, -0.3], "O99": [1.12, -1.14, -2.46], "O129": [-2.83, 0.83, -0.21], "O121": [-0.69, 2.9, -0.18], "O150": [-2.22, -2.04, -0.05], "O144": [2.13, 2.21, -0.05], "Al152": [-0.32, 0.33, 3.24]}}], "charges_tried_and_not_held_with_the_passivant": {"r²SCAN": {"0": "an electron lay in the stack's own empty states, wholly or in part"}}, "run_times": ["r²SCAN relaxation in our DFT code, 56 runs (269 to 271 atoms): 60 to 1,546 s each on 16 vCPUs (AMD EPYC, AMD EPYC 9755, Intel Xeon, Intel Xeon 6975P-C, Intel Xeon Platinum 8259CL, Intel Xeon Platinum 8488C).", "search of the defect's forms with the learned potential PET-MAD, 6 runs (269 to 271 atoms): 136 to 336 s each on 16 vCPUs (AMD EPYC, Intel Xeon).", "r²SCAN single point with a search for lower states in our DFT code, 8 runs (269 to 271 atoms): 108 to 501 s each on 16 vCPUs (AMD EPYC, AMD EPYC 9755, Intel Xeon, Intel Xeon 6975P-C).", "r²SCAN rough single points on the proposed forms in our DFT code, 18 runs (269 to 271 atoms): 44 to 325 s each on 16 vCPUs (AMD EPYC, AMD EPYC 9755, Intel Xeon, Intel Xeon 6975P-C).", "relaxations with a learned potential, and not DFT, 14 runs (269 to 271 atoms): 8 to 21 s each on one shared H100.", "HSE06 relaxation in our DFT code, 8 runs (269 to 271 atoms): 278 to 1,339 s each on 16 vCPUs (AMD EPYC, AMD EPYC 9755, Intel Xeon, Intel Xeon 6975P-C).", "HSE06 single point with a search for lower states in our DFT code, 8 runs (269 to 271 atoms): 558 to 2,534 s each on 32 vCPUs (AMD EPYC, AMD EPYC 9755, Intel Xeon).", "HISS single point with a search for lower states in our DFT code, 5 runs (269 to 270 atoms): 734 to 2,176 s each on 32 vCPUs (AMD EPYC, Intel Xeon).", "TASK single point with a search for lower states in our DFT code, 4 runs (269 to 270 atoms): 107 to 313 s each on 16 vCPUs (AMD EPYC, Intel Xeon).", "HSE06 relaxation in our DFT code (270 atoms): 15 s on one H100."]}